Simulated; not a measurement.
{"formula": "Ca2BiSb", "space_group": "R3m", "property": "plasma frequency and Fermi velocity", "method": {"name": "r²SCAN+rVV10", "program": "The DFT code and BoltzTraP2 26.3.1", "known_error": "In our tests on 28 metals, its plasma frequencies missed the measured ones by 13% in the median and were mostly too high, most of all in the magnets Fe and FeSn, at 1.7 and 2.6 times the measured."}, "notes": ["BoltzTraP2 interpolated the bands from 512 irreducible k-points. The sums over the Fermi surface are at 300 K, without spin–orbit coupling. The plasma frequency is Drude's, unscreened. All electrons are taken to have one mean free path λ, which isn't calculated. Correlations that make electrons heavier are left out."], "caution": "Some of these results are doubtful; see the notes after them.", "structure": {"cell": {"a": 4.905, "c": 19.277}, "sites": [["Ca", "3a", 0, 0, 0], ["Ca", "3a", 0, 0, 0.1811], ["Bi", "3a", 0, 0, 0.4274], ["Sb", "3a", 0, 0, 0.5858]], "relaxed_in": "r²SCAN+rVV10", "starting_structure": "a calculated one from the Alexandria database"}, "values": {"plasma_frequency_eV": 0.56, "rms_fermi_velocity_1e5_m_per_s": 2.08, "resistivity_times_mean_free_path_1e-16_ohm_m2": 363, "lowest_plasma_frequency_eV": 0.45, "highest_plasma_frequency_eV": 0.73, "resistivity_times_mean_free_path_along_best_axis_1e-16_ohm_m2": 227, "resistivity_times_mean_free_path_along_worst_axis_1e-16_ohm_m2": 518}, "ground_state": {"method": "r²SCAN+rVV10", "program": "dft", "energy_above_hull_meV_per_atom": 82, "magnetic_order": "none"}, "notes_on_the_results": {"notes": ["The plasma frequency is 0.45 eV in the ab plane and 0.73 along c, with a root mean square of 0.56. On their own k-mesh, these sums have 0.093 states per eV and atom at the Fermi level.", "The resistivity times λ is 518 × 10⁻¹⁶ Ω m² in the ab plane and 227 along c, with a harmonic mean of 363.", "In this method it has few carriers, whose number rests on a slight overlap of the bands, so these figures are only rough.", "The remaining notes are on the crystal's structure and ground state.", "The ground state's bands, in r²SCAN+rVV10, touch or overlap only slightly, and that functional can close a real gap.", "Spin–orbit coupling takes the ground state's density of states at the Fermi level from 0.09 to 0.12 per eV per atom."]}, "run_times": {"this_property": ["r²SCAN+rVV10 single point with band energies, 2 runs (4 atoms, 320 k-points): 8 s (bands at 72 k-points) and 19 s (bands at 168 k-points) on 4 vCPUs (AMD EPYC).", "r²SCAN+rVV10 single point with band energies, 3 runs (4 atoms, 320 k-points): from 8 s to 9 s (both of those: bands at 320 k-points) on 16 vCPUs (AMD EPYC), summing to 26 s.", "BoltzTraP2, band interpolation and Boltzmann transport, 3 runs (4 atoms, 3 bands): from 2 s (72 irreducible k-points) to 3 s (512 irreducible k-points) on 4 vCPUs (AMD EPYC), summing to 7 s.", "Together these used 9.2 vCPU-minutes."]}}